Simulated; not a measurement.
{"formula": "AgSb2Se4", "space_group": "C2/m", "property": "Bader charges", "method": {"name": "r²SCAN+rVV10, with Bader's analysis of the density", "program": "our DFT code", "known_error": "In our tests on over 100 crystals, our DFT code's and VASP's mean charges of an element differed by 0.01 e in the median, and by about 0.3 e at most, in perchlorates, where our DFT code's match a calculation with all the electrons."}, "notes": ["A Bader charge is not an oxidation state: in a salt it's usually smaller, and in an alloy it also counts how the atoms share the space.", "Our own script averages the atoms' charges, and gives any maximum of the density on a bond between two like atoms of a non-metal or metalloid to those atoms.", "Electrons between the atoms, as in an electride, count as an atom's unless the density has a maximum there.", "The values leave out spin–orbit coupling."], "structure": {"cell": {"a": 14.802, "b": 3.938, "c": 6.773, "beta": 114.29}, "sites": [["Ag", "2a", 0, 0, 0], ["Sb", "4i", 0.2596, 0, 0.2636], ["Se", "4i", 0.1234, 0, 0.4663], ["Se", "4i", 0.3781, 0, 0.028]], "relaxed_in": "r²SCAN+rVV10", "starting_structure": "a calculated one from the Alexandria database"}, "values": {"mean_charges_e": {"Ag": 0.4, "Sb": 1.02, "Se": -0.61}, "mean_basin_volumes_Å3": {"Ag": 18.9, "Sb": 21.1, "Se": 29.7}}, "ground_state": {"method": "r²SCAN+rVV10", "program": "our DFT code", "energy_above_hull_meV_per_atom": 35, "magnetic_order": "none"}, "run_times": {"this_property": ["Our DFT code, r²SCAN+rVV10 single point with Bader charges (7 atoms, 512 k-points): 12 s on 16 vCPUs (AMD EPYC)."]}}